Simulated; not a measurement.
{"formula": "Pb2Sb2Te5", "space_group": "P-3m1", "property": "refractive index and optical absorption", "method": {"name": "r²SCAN with spin–orbit coupling, by independent particles, with the shift that would give HSE06's gap without the coupling, and without excitons, local fields or phonons", "program": "dft"}, "notes": ["Optical spectrum by independent particles, in the DFT code with r²SCAN and spin–orbit coupling, on the structure that r²SCAN+rVV10 relaxed, without excitons, local fields or phonons. Each transition is smeared by 0.1 eV, which limits how well an onset is placed.", "The remaining notes are on the crystal's structure and ground state.", "Without spin–orbit coupling, the gap in r²SCAN+rVV10 of a compound of Pb, Bi or Po can be far wider than the real one, as it is in PbTe and Bi₂Te₃.", "With spin–orbit coupling a gap in r²SCAN+rVV10 is usually too narrow, so it needn't be nearer the real one than the gap without."], "caution": "Some of these results are doubtful; see the notes after them.", "values": {"refractive_index_at_589_nm": null, "onset_of_direct_absorption_at_1_per_μm_eV": null}, "structure": {"cell": {"a": 4.412, "c": 17.816}, "sites": [["Pb", "2d", "1/3", "2/3", 0.1106], ["Sb", "2c", 0, 0, 0.3288], ["Te", "1a", 0, 0, 0], ["Te", "2d", "1/3", "2/3", 0.4193], ["Te", "2d", "1/3", "2/3", 0.7796]], "relaxed_in": "r²SCAN+rVV10", "starting_structure": "a calculated one, made by putting other elements into a structure from the Materials Project or the Crystallography Open Database and relaxing it with the learned potential PET-OMat"}, "ground_state": {"method": "r²SCAN+rVV10", "program": "dft", "energy_above_hull_meV_per_atom": 10, "magnetic_order": "none"}, "notes_on_the_results": {"notes": ["Since the unshifted direct gap with the coupling is so narrow, none of the figures in these notes is given as a value.", "Every transition is moved up by 0.13 eV, which without the coupling would make the least direct gap 0.69 eV, as in HSE06. The coupling narrows r²SCAN's least direct gap by 0.53 eV, to 0.02 eV, which the shift makes 0.16 eV. It narrows r²SCAN's band gap by 0.53 eV, and the same change turns the 0.69 eV in HSE06 into 0.16 eV.", "Averaged over polarisations, absorption reaches 1 per μm (10⁴ cm⁻¹) at 0.16 eV, which is at the band gap of 0.16 eV, and 10 per μm at 0.90 eV. At 589 nm (2.10 eV) it is 127 per μm.", "Some polarisation reaches 1 per μm at 0.16 eV, and at 0.70 eV all of them do, a spread of 0.54 eV. By axis, it is first reached at 0.16 eV across c and 0.70 eV along c.", "Up to 7 eV, the mean ε₂, smoothed by 0.1 eV, has a peak of 62 at 1.9 eV.", "With the ions held, the mean permittivity is 96.58 in the static limit, for a long-wave index of 9.83 and a birefringence of 5.127. At 589 nm the mean refractive index is 4.63 (4.37 across c and 5.12 along c), with a birefringence of 0.744. That photon's energy lies above the direct gap, so the index there is the real part of a complex one, and can change fast with the wavelength. The mean index doesn't rise from 656 nm to 486, where it is 6.05 and 2.70, so it has no Abbe number.", "Sunlight (AM1.5G) offers 69.0 mA/cm² above the band gap of 0.16 eV, of which a film 500 nm thick on a mirror, with no reflection at its front, absorbs 67.4. With only the radiative loss of a perfect absorber with that gap, the film's efficiency would be 0.6%.", "Without the coupling, by the same functional and shift, absorption would reach 1 per μm at 0.89 eV, which is 0.20 eV above its band gap of 0.69 eV; at 589 nm the absorption would be 128 per μm and the index 5.95; the film's efficiency would be 20.1%.", "Local fields would lower the index and the absorption most for light polarised perpendicular to its layers. The shift exceeds the unshifted direct gap with the coupling, so the strength of the absorption near the edge is uncertain. With the coupling the unshifted direct gap is under 0.15 eV. In this sum one k-point at so narrow a gap stands for its whole cell of the mesh, or is missed, so the absorption near the edge and the permittivity can be out several times over."], "on_the_method": {"known_error": "Our tests don't cover a spectrum that fails its checks."}}, "run_times": {"this_property": ["r²SCAN single point, 2 runs (9 atoms): 8 s (36 k-points) and 17 s (225 k-points) on 4 vCPUs (Intel Xeon).", "r²SCAN single point with band energies, 2 runs (9 atoms, 98 k-points): 21 s (bands at 25 k-points) and 33 s (bands at 71 k-points) on 4 vCPUs (Intel Xeon).", "HSE06 single point with band energies (9 atoms, 72 k-points, bands at 4 k-points): 39 s on 16 vCPUs (AMD EPYC).", "r²SCAN+SOC single point with band energies (9 atoms, 72 k-points, with a search for the band edges over many further k-points): 15 s on 16 vCPUs (Intel Xeon).", "r²SCAN+SOC ground state and band symmetries (9 atoms, 72 k-points): 69 s on 16 vCPUs (Intel Xeon).", "r²SCAN+SOC single point with independent-particle optics (9 atoms, 144 k-points, 3,888-point k-mesh for the optics, 242 bands): 13 min on 16 vCPUs (Intel Xeon).", "r²SCAN single point with independent-particle optics (9 atoms, 144 k-points, 3,888-point k-mesh for the optics, 121 bands): 69 s on 16 vCPUs (Intel Xeon).", "r²SCAN single point with independent-particle optics (9 atoms, 144 k-points, 121 bands, k·p interpolation between the k-points): 73 s on 4 vCPUs (Intel Xeon).", "Together these used 4.5 vCPU-hours."]}}